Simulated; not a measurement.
{"formula": "NiRh4Pd", "space_group": "P4/mmm", "property": "relaxed structure and formation energy", "method": {"name": "r²SCAN", "program": "dft", "known_error": "On magnetic metals in our tests, it missed measured formation enthalpies by 0.08 eV per atom and volumes by 2% on average. Its competing phases and elements may have used any of our builds. Put on one zero, their energies agreed within 0.13 meV per atom in nine of ten, but about one magnetic run in fifty ended in another state."}, "notes": ["A learned potential took the relaxation's first steps, and DFT finished it. No distortion of lower symmetry was looked for, except any that an order of spins or orbitals brings, so the crystal may be unstable against one.", "The hull is built from a list of measured and predicted phases of these elements, in the same method. Most of those were relaxed by a learned potential and then loosely by DFT, which in a few left the potential's cell as it was.", "In our tests the cohesive energies of 22 transition metals missed by 0.4 eV per atom on average, and a compound carries its elements' errors in proportion.", "The states at the Fermi level are averaged over about 0.1 eV.", "A label such as Rh1 counts that element's sites, in the structure's order.", "The formation energy is relative to ferromagnetic fcc Ni, fcc Rh and fcc Pd (ferromagnetic in r²SCAN, unlike the real metal; the moments lower that metal by about 10 meV per Pd atom).", "Our list of phases has no other structure of this formula, so none was compared.", "r²SCAN can give a metal moments that are too large, or that the real one lacks, and can choose the wrong order."], "caution": "Some of these results are doubtful; see the notes after them.", "structure": {"cell": {"a": 2.684, "c": 11.266}, "sites": [["Ni", "1a", 0, 0, 0], ["Rh", "2g", 0, 0, 0.3225], ["Rh", "2h", 0.5, 0.5, 0.1572], ["Pd", "1d", 0.5, 0.5, 0.5]], "relaxed_in": "r²SCAN", "before_relaxation": {"source": "a calculated one from the Alexandria database", "space_group": "P4/mmm", "cell": {"a": 2.726, "c": 11.243}, "sites": [["Ni", "1a", 0, 0, 0], ["Rh", "2g", 0, 0, 0.3218], ["Rh", "2h", 0.5, 0.5, 0.1551], ["Pd", "1d", 0.5, 0.5, 0.5]]}}, "values": {"formation_energy_eV_per_atom": 0.065, "energy_above_hull_meV_per_atom": 71, "cohesive_energy_eV_per_atom": 5.02, "band_gap_eV": 0.0, "states_at_fermi_level_per_eV_per_atom": 1.43, "unenhanced_sommerfeld_coefficient_mJ_per_K2_per_mol_of_atoms": 3.36, "density_g_per_cm3": 11.8, "volume_Å3_per_atom": 13.53, "magnetic_order": "ferromagnetic", "kind_of_order_is_decided_in_this_method": false, "net_moment_μB_per_formula_unit": 3.37, "dimensions_of_bonding": 3, "is_polar": false, "nearest_neighbours_Å": {"Ni–Rh": 2.6, "Rh–Rh": 2.66, "Pd–Pd": 2.68}, "neighbours": {"Ni": "8 Rh at 2.60 Å and 4 Ni at 2.68 Å [cuboctahedron]", "Rh1": "8 Rh (4 at 2.66 and 4 at 2.68 Å) and 4 Pd at 2.76 Å [cuboctahedron]", "Rh2": "4 Ni at 2.60 Å and 8 Rh (4 at 2.66 and 4 at 2.68 Å) [cuboctahedron]", "Pd": "4 Pd at 2.68 Å and 8 Rh at 2.76 Å [cuboctahedron]"}, "lowest_mixture_of_other_formulas": [{"formula": "Rh", "share_of_atoms": 0.639}, {"formula": "NiPd3", "space_group": "P4/mmm", "share_of_atoms": 0.222, "formation_energy_eV_per_atom": -0.023, "structure_is_by_analogy": true}, {"formula": "Ni4Rh", "space_group": "I4/m", "share_of_atoms": 0.139, "formation_energy_eV_per_atom": -0.002, "structure_is_from": "Alexandria"}], "energy_above_that_mixture_meV_per_atom": 71}, "notes_on_the_results": {"notes": ["The magnetic order is undecided, since the lowest states are too close to rank with confidence."]}, "run_times": {"relaxation_and_ground_state": ["The learned potential PET-OMat, first guess at the structure, which DFT may not use (6 atoms): 9 s on 4 vCPUs (AMD EPYC).", "r²SCAN single point, 33 runs: from 6 s (6 atoms, 100 k-points, spin-polarised) to 59 s (12 atoms, 200 k-points, spin-polarised, light settings) on 4 vCPUs (AMD EPYC), summing to 12 min.", "r²SCAN single point, 5 runs (12 atoms, spin-polarised): from 10 s (200 k-points, light settings) to 67 s (648 k-points) on 16 vCPUs, summing to 2.2 min.", "r²SCAN relaxation, 2 runs (6 atoms, 484 k-points, spin-polarised): 9 s (5 steps) and 15 s (6 steps) on 16 vCPUs (AMD EPYC).", "r²SCAN relaxation (6 atoms, 484 k-points, 5 steps): 14 s on 4 vCPUs (AMD EPYC).", "r²SCAN single point (12 atoms, 200 k-points, spin-polarised, light settings): 64 s on 4 vCPUs (AMD EPYC).", "r²SCAN relaxation, 2 runs (12 atoms, 224 k-points, spin-polarised, 8 steps): 1.9 to 2.0 min each on 16 vCPUs (AMD EPYC).", "r²SCAN single point with band energies (6 atoms, 1,296 k-points, bands at 241 k-points, spin-polarised): 50 s on 16 vCPUs (Intel Xeon).", "Together these used 2.9 vCPU-hours."]}}